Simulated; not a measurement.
{"formula": "CsTl2ScF6", "space_group": "P2_1/c", "property": "Bader charges", "method": {"name": "r²SCAN, with Bader's analysis of the density", "program": "our DFT code", "known_error": "In our tests on over 100 crystals, our DFT code's and VASP's mean charges of an element differed by 0.01 e in the median, and by about 0.3 e at most, in perchlorates, where our DFT code's match a calculation with all the electrons."}, "notes": ["A Bader charge is not an oxidation state: in a salt it's usually smaller, and in an alloy it also counts how the atoms share the space.", "Our own script averages the atoms' charges, and gives any maximum of the density on a bond between two like atoms of a non-metal or metalloid to those atoms.", "The values leave out spin–orbit coupling.", "The remaining notes are on the crystal's structure and ground state.", "The gap of a halide in r²SCAN is typically 25 to 35% too narrow, by our tests.", "With spin–orbit coupling a gap in r²SCAN is usually too narrow, so it needn't be nearer the real one than the gap without."], "structure": {"cell": {"a": 6.143, "b": 7.179, "c": 11.121, "beta": 123.53}, "sites": [["Cs", "2a", 0, 0, 0], ["Tl", "4e", 0.2216, 0.0322, 0.7307], ["Sc", "2d", 0.5, 0, 0.5], ["F", "4e", 0.2053, 0.1379, 0.4944], ["F", "4e", 0.2447, 0.7128, 0.9005], ["F", "4e", 0.3935, 0.1048, 0.3058]], "relaxed_in": "r²SCAN", "starting_structure": "a calculated one from the Alexandria database"}, "values": {"mean_charges_e": {"Cs": 0.91, "Tl": 0.87, "Sc": 2.23, "F": -0.81}, "mean_basin_volumes_Å3": {"Cs": 35.6, "Tl": 30.9, "Sc": 8.1, "F": 16.5}}, "ground_state": {"method": "r²SCAN", "program": "our DFT code", "energy_above_hull_meV_per_atom": 21, "magnetic_order": "none"}, "run_times": {"this_property": ["Our DFT code, r²SCAN single point with Bader charges (20 atoms, 96 k-points): 14 s on 16 vCPUs (Intel Xeon)."]}}